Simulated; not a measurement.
{"formula": "Ta5VRu6", "space_group": "Immm", "property": "orbital make-up of the electronic states", "method": {"name": "r²SCAN, with Löwdin's projections of the states", "program": "our DFT code", "known_error": "In our tests on 61 crystals, our DFT code and VASP agreed within 0.05 eV on a centre and 1 point on a share nine times in ten, but another choice of orbitals often changes a share by 10 to 60% of itself, and typically moves a centre by 0.1 eV, or by 0.3 for an early metal's d and 0.7 for a metal's p."}, "notes": ["Our DFT code projects the states on free atoms' orbitals, made orthogonal by Löwdin's method, and our own script averages over energy, so counts and shares are approximate.", "A shell's centre is the mean energy of the middle 80% of its filled states, over all its element's atoms, and its marks are the means around their 10% and 90% points. Its count includes its share of the bonds, so a formally empty shell has one too.", "Energies are from the Fermi level, and states are counted down to −12 eV, or −17 for Ta 5d and V 3d. A shell may have gaps between its marks, so its centre is a mean and needn't be a level. Weight in a distant band can pull a mark far out, and the centre too.", "Densities of states are of both spins, and are converged to about 5%, except beside narrow peaks and in dips. Those at the Fermi level are averaged over about 0.1 eV, so beside a steep edge they take in its tail.", "The rest of the states lies in shells that aren't named, such as most elements' outer s, or in no orbital, as between the atoms. Most metals' empty p shells aren't projected on, so their neighbours' counts and shares take in part of that weight.", "These states are calculated without spin–orbit coupling, which would split Ta 5d.", "The remaining notes are on the crystal's structure and ground state.", "r²SCAN can give a metal moments that are too large, or that the real one lacks, and can choose the wrong order."], "structure": {"cell": {"a": 4.302, "b": 6.821, "c": 12.652}, "sites": [["Ta", "2a", 0, 0, 0], ["Ta", "4i", 0, 0, 0.3575], ["Ta", "4j", 0.5, 0, 0.1807], ["V", "2d", 0.5, 0, 0.5], ["Ru", "4h", 0, 0.2805, 0.5], ["Ru", "8l", 0, 0.2329, 0.1668]], "relaxed_in": "r²SCAN", "starting_structure": "a calculated one from the Alexandria database"}, "values": {"filled_shells": {"Ta 5d": {"electrons_per_atom": 3.8, "centre_eV": -3.3, "lower_mark_eV": -5.3, "upper_mark_eV": -0.9}, "V 3d": {"electrons_per_atom": 3.8, "centre_eV": -1.7, "lower_mark_eV": -4.2, "upper_mark_eV": -0.3}, "Ru 4d": {"electrons_per_atom": 7.3, "centre_eV": -3.13, "lower_mark_eV": -5.1, "upper_mark_eV": -1.2}}, "states_at_the_fermi_level_per_eV_per_atom": 0.6, "mean_states_per_eV_per_atom_in_ranges_from_the_fermi_level": {"−1.5 to 0 eV": 0.69, "−0.3 to 0 eV": 0.68, "0 to 0.3 eV": 0.55, "0 to 1.5 eV": 0.89}, "shares_at_the_fermi_level_percent": {"Ru 4d": 37, "Ta 5d": 34, "V 3d": 15, "the rest": 15}, "states_at_the_fermi_level_per_eV_per_atom_of_its_element": {"Ta 5d": 0.48, "V 3d": 1.06, "Ru 4d": 0.44}}, "ground_state": {"method": "r²SCAN", "program": "our DFT code", "energy_above_hull_meV_per_atom": 28, "magnetic_order": "antiferromagnetic"}, "notes_on_the_results": {"notes": ["Within 1.5 eV of the Fermi level the density of states, per eV and atom and averaged over about 0.1 eV, is highest (1.53) at +1.40 eV. Within 1.5 eV of the Fermi level it is lowest (0.46) at −0.75 eV."]}, "run_times": {"this_property": ["Our DFT code, r²SCAN single point with density of states (24 atoms, 180 k-points, 968-point k-mesh for the density of states, spin-polarised): 4.7 min on 16 vCPUs (AMD EPYC)."]}}